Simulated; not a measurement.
{"material": "amorphous Ga₀.₆Y₀.₄O₀.₉₁N₀.₃₉ on InGaAs₂", "family": "amorphous insulators on silicon, germanium and other cubic channels", "design": {"channel": "InGaAs2", "host": "Ga", "guest": "Y", "share": 0.4, "nitrogen": 0.3}, "what": "one cell of amorphous Ga₀.₆Y₀.₄O₀.₉₁N₀.₃₉", "formula": "Ga30Y20N20O45", "method": "Quenched from the melt with the learned potential PET-MAD, which also gave the vibrations, and relaxed with its cell in r²SCAN (our DFT code). The gap with vibrations is from one snapshot, so its difference from the gap at rest is noisy. A gap is at Γ. It passes over one filled level for every 20 anions, and up to as many empty ones that are spread over fewer than ten atoms. The optical permittivity is from r²SCAN in VASP.", "check_against_measurements": {"summary": "This method failed its check, against internal photoemission from one group on 12 channels and photoemission from seven groups on silicon. Between channels, a change in the insulator's conduction edge over the channel's valence edge was 0.68 eV off (root mean square), where 0.5 was allowed and predicting no change gives 0.70. A change of insulator was 0.69 eV off for electrons, against 0.64, and 0.87 for holes, against 0.92. Without silica, both were about twice as far off as predicting no change. Against internal photoemission, the conduction edges of insulators other than silica lay 0.5 eV too low on silicon, on average, and 0.5 eV too high on germanium. Barriers for holes were 0.7 eV too high on average, and Al₂O₃'s and HfO₂'s on silicon 0.9 to 2.3 eV too high. Nine of the alloy channels weren't compared, SiGe among them. The channel's gap, which the barrier for electrons subtracts, is unchecked, as are the density, the permittivity and the bonds.", "properties": {}}, "caveats": ["By our own rule, a cell is partly crystallised if its cations' strongest Bragg peak is over half a perfect crystal's. Glassy ones have 0.15 to 0.4 of it, and some lie between.", "The hybrid's gaps of these glasses can miss those of real films by about 2 eV either way. Silica's is 9.9 eV against a measured 8.9 (Afanas'ev and Stesmans, 2000)."], "quench_ps": 14.1, "partly_crystallised": false, "density_g_cm3": 5.09, "optical_permittivity_zz": 4.224, "gap_ev": {"r2scan": 2.519, "hse06": 3.387, "dielectric_dependent_pbe0": 4.001, "dielectric_dependent_pbe0_with_vibrations": 3.907}, "cations": {"Ga": {"anions_around": 4.033, "median_bond_angstrom": 1.901}, "Y": {"anions_around": 6.25, "median_bond_angstrom": 2.338}}, "largest_force_left_ev_angstrom": 0.051, "structure_from_learned_potential": {"lattice_angstrom": [[11.669, 0.0, 0.0], [0.0, 11.669, 0.0], [0.0, 0.0, 11.669]], "sites_fractional": [["O", 0.8116, 0.3145, 0.4858], ["O", 0.9487, 0.5837, 0.2811], ["O", 0.5596, 0.3633, 0.1329], ["N", 0.4593, 0.5971, 0.034], ["Ga", 0.7642, 0.0681, 0.1519], ["O", 0.6991, 0.6099, 0.4315], ["O", 0.14, 0.0847, 0.6531], ["Ga", 0.3847, 0.7408, 0.0725], ["Y", 0.8788, 0.8089, 0.9619], ["Ga", 0.6009, 0.6953, 0.0752], ["N", 0.4528, 0.398, 0.8605], ["Ga", 0.3445, 0.2756, 0.8526], ["Ga", 0.7848, 0.6952, 0.5329], ["Y", 0.3024, 0.789, 0.6534], ["Ga", 0.5406, 0.4302, 0.7296], ["O", 0.6824, 0.5791, 0.1491], ["Ga", 0.8713, 0.3485, 0.1232], ["Y", 0.6007, 0.4668, 0.9814], ["Ga", 0.8205, 0.6351, 0.2048], ["Ga", 0.6865, 0.0216, 0.9295], ["O", 0.5582, 0.9432, 0.3487], ["N", 0.2406, 0.4691, 0.0858], ["O", 0.3212, 0.4032, 0.5206], ["O", 0.1012, 0.4837, 0.6823], ["Ga", 0.0114, 0.651, 0.4101], ["Ga", 0.4392, 0.5004, 0.4655], ["O", 0.1798, 0.0177, 0.4272], ["N", 0.8064, 0.0295, 0.3087], ["O", 0.9341, 0.114, 0.5271], ["N", 0.5077, 0.7868, 0.1756], ["O", 0.5983, 0.9607, 0.8052], ["Ga", 0.1182, 0.8765, 0.4789], ["O", 0.078, 0.2135, 0.3625], ["Y", 0.5775, 0.735, 0.3532], ["Y", 0.3064, 0.0024, 0.0061], ["O", 0.926, 0.6345, 0.5462], ["Y", 0.037, 0.6624, 0.7081], ["Ga", 0.1673, 0.4559, 0.5402], ["N", 0.518, 0.53, 0.6039], ["O", 0.9053, 0.6381, 0.0619], ["O", 0.783, 0.397, 0.9881], ["N", 0.2246, 0.7493, 0.0413], ["O", 0.624, 0.3057, 0.6563], ["N", 0.8759, 0.1877, 0.1246], ["Ga", 0.0932, 0.3363, 0.7449], ["Y", 0.4891, 0.1891, 0.1176], ["O", 0.1781, 0.9845, 0.1555], ["Y", 0.3878, 0.9588, 0.4462], ["N", 0.6027, 0.1821, 0.3013], ["N", 0.4061, 0.6012, 0.3439], ["Y", 0.5527, 0.1374, 0.7083], ["Y", 0.089, 0.5789, 0.1381], ["Ga", 0.2794, 0.0475, 0.7208], ["Y", 0.7293, 0.9101, 0.657], ["O", 0.7766, 0.8473, 0.4835], ["Y", 0.8939, 0.2119, 0.3496], ["O", 0.3949, 0.0373, 0.1932], ["O", 0.9397, 0.2936, 0.75], ["N", 0.543, 0.3947, 0.3868], ["O", 0.9992, 0.8175, 0.3833], ["Ga", 0.4684, 0.2505, 0.3696], ["Ga", 0.8978, 0.5118, 0.9587], ["O", 0.7679, 0.7753, 0.2545], ["Ga", 0.5454, 0.6853, 0.6322], ["O", 0.2708, 0.8106, 0.45], ["O", 0.4924, 0.784, 0.518], ["N", 0.1509, 0.5842, 0.4531], ["O", 0.153, 0.1992, 0.0993], ["N", 0.6727, 0.7445, 0.9337], ["N", 0.2292, 0.9446, 0.8366], ["O", 0.4604, 0.7381, 0.7584], ["Y", 0.2244, 0.1438, 0.2644], ["O", 0.7997, 0.3769, 0.2611], ["Ga", 0.8527, 0.8773, 0.3441], ["Ga", 0.137, 0.8317, 0.156], ["Ga", 0.7274, 0.645, 0.8085], ["Y", 0.3106, 0.5305, 0.9103], ["N", 0.3649, 0.1897, 0.7145], ["O", 0.8555, 0.9128, 0.78], ["Ga", 0.5396, 0.8198, 0.8662], ["Y", 0.3991, 0.4701, 0.1952], ["O", 0.0056, 0.0995, 0.8989], ["Ga", 0.1923, 0.7938, 0.8903], ["O", 0.6648, 0.5012, 0.8064], ["Ga", 0.0915, 0.1379, 0.5096], ["O", 0.4323, 0.8669, 0.9714], ["O", 0.1464, 0.2906, 0.5824], ["O", 0.8833, 0.606, 0.8321], ["Ga", 0.5296, 0.9453, 0.1805], ["Y", 0.0376, 0.9638, 0.7583], ["O", 0.3802, 0.9646, 0.6279], ["Ga", 0.2644, 0.6676, 0.374], ["O", 0.2274, 0.6691, 0.7921], ["N", 0.6175, 0.0449, 0.0796], ["Y", 0.6807, 0.4416, 0.5118], ["O", 0.7181, 0.149, 0.8279], ["O", 0.1629, 0.7115, 0.2565], ["Y", 0.8718, 0.225, 0.9107], ["O", 0.9913, 0.8645, 0.1063], ["Ga", 0.6473, 0.3409, 0.2683], ["O", 0.3903, 0.1616, 0.9595], ["O", 0.0358, 0.791, 0.8621], ["O", 0.6639, 0.0737, 0.5605], ["Ga", 0.3088, 0.2556, 0.5796], ["Ga", 0.1504, 0.3426, 0.0279], ["Ga", 0.6643, 0.0593, 0.3908], ["N", 0.1068, 0.8255, 0.6283], ["N", 0.7005, 0.7184, 0.6698], ["O", 0.8224, 0.9875, 0.0105], ["Y", 0.8158, 0.2118, 0.63], ["O", 0.3707, 0.1635, 0.4594], ["N", 0.999, 0.4132, 0.0424], ["N", 0.1967, 0.3429, 0.8685], ["O", 0.3648, 0.2781, 0.2452], ["Y", 0.0141, 0.0565, 0.0736]]}, "structure_after_r2scan": {"lattice_angstrom": [[11.699, 0.048, 0.058], [0.048, 11.751, 0.077], [0.058, 0.077, 11.557]], "sites_fractional": [["O", 0.8085, 0.3099, 0.4865], ["O", 0.9495, 0.5847, 0.2854], ["O", 0.5605, 0.3618, 0.1319], ["N", 0.4612, 0.5982, 0.0355], ["Ga", 0.7644, 0.0668, 0.15], ["O", 0.7002, 0.6082, 0.4312], ["O", 0.1421, 0.0871, 0.653], ["Ga", 0.3855, 0.7407, 0.0736], ["Y", 0.8808, 0.8086, 0.9627], ["Ga", 0.6019, 0.6946, 0.0787], ["N", 0.4543, 0.3958, 0.8662], ["Ga", 0.3451, 0.2755, 0.8533], ["Ga", 0.7835, 0.6936, 0.5325], ["Y", 0.3074, 0.7886, 0.6471], ["Ga", 0.5409, 0.4287, 0.7324], ["O", 0.6851, 0.5779, 0.1502], ["Ga", 0.8727, 0.347, 0.1222], ["Y", 0.6032, 0.4686, 0.9824], ["Ga", 0.8211, 0.634, 0.2071], ["Ga", 0.6857, 0.019, 0.9294], ["O", 0.5577, 0.9424, 0.3506], ["N", 0.2406, 0.4698, 0.087], ["O", 0.321, 0.4054, 0.5247], ["O", 0.0967, 0.4845, 0.6837], ["Ga", 0.0141, 0.6559, 0.4107], ["Ga", 0.4393, 0.5005, 0.4668], ["O", 0.1784, 0.0212, 0.4243], ["N", 0.8053, 0.0289, 0.3081], ["O", 0.9344, 0.1113, 0.5312], ["N", 0.5073, 0.787, 0.1779], ["O", 0.5998, 0.9591, 0.8048], ["Ga", 0.1191, 0.879, 0.4749], ["O", 0.0744, 0.214, 0.3611], ["Y", 0.5767, 0.7363, 0.3572], ["Y", 0.3084, 0.0019, 0.0063], ["O", 0.9269, 0.6397, 0.548], ["Y", 0.0397, 0.6648, 0.7073], ["Ga", 0.1671, 0.4584, 0.542], ["N", 0.518, 0.5288, 0.6053], ["O", 0.9072, 0.6378, 0.0627], ["O", 0.7853, 0.3975, 0.9867], ["N", 0.2264, 0.7484, 0.0411], ["O", 0.6229, 0.3048, 0.6579], ["N", 0.8749, 0.1867, 0.1204], ["Ga", 0.0915, 0.3369, 0.7456], ["Y", 0.4891, 0.1895, 0.1172], ["O", 0.1797, 0.9831, 0.1557], ["Y", 0.3833, 0.965, 0.439], ["N", 0.6005, 0.1823, 0.3022], ["N", 0.4067, 0.6012, 0.3429], ["Y", 0.5529, 0.1368, 0.7081], ["Y", 0.0886, 0.5804, 0.1388], ["Ga", 0.2806, 0.0476, 0.7203], ["Y", 0.7301, 0.9097, 0.6548], ["O", 0.77, 0.8439, 0.4792], ["Y", 0.8914, 0.2086, 0.3506], ["O", 0.3951, 0.0383, 0.1978], ["O", 0.9393, 0.2926, 0.7499], ["N", 0.5417, 0.3934, 0.3878], ["O", 0.9978, 0.8212, 0.3829], ["Ga", 0.4665, 0.2514, 0.37], ["Ga", 0.8991, 0.5127, 0.9593], ["O", 0.7689, 0.7755, 0.2505], ["Ga", 0.5455, 0.6818, 0.6361], ["O", 0.2712, 0.8154, 0.4408], ["O", 0.4843, 0.7764, 0.5205], ["N", 0.1529, 0.5893, 0.4575], ["O", 0.1513, 0.1991, 0.0972], ["N", 0.6737, 0.7437, 0.9352], ["N", 0.2292, 0.9465, 0.8389], ["O", 0.4601, 0.7373, 0.7622], ["Y", 0.2229, 0.1457, 0.2622], ["O", 0.799, 0.3727, 0.2607], ["Ga", 0.8504, 0.8764, 0.341], ["Ga", 0.1378, 0.8313, 0.1552], ["Ga", 0.7283, 0.6453, 0.8095], ["Y", 0.3135, 0.5321, 0.9106], ["N", 0.3652, 0.1895, 0.7145], ["O", 0.8574, 0.91, 0.7763], ["Ga", 0.541, 0.8186, 0.8672], ["Y", 0.3992, 0.4701, 0.1961], ["O", 0.0029, 0.0969, 0.896], ["Ga", 0.1948, 0.7939, 0.8881], ["O", 0.6643, 0.5031, 0.8048], ["Ga", 0.0905, 0.1393, 0.5097], ["O", 0.4343, 0.8682, 0.9733], ["O", 0.1451, 0.2931, 0.5816], ["O", 0.8845, 0.6083, 0.8319], ["Ga", 0.5293, 0.9447, 0.1809], ["Y", 0.0389, 0.9631, 0.7563], ["O", 0.3778, 0.9649, 0.6231], ["Ga", 0.2659, 0.6696, 0.3732], ["O", 0.2289, 0.6689, 0.7899], ["N", 0.6173, 0.0446, 0.0802], ["Y", 0.6802, 0.4396, 0.5113], ["O", 0.7182, 0.147, 0.8269], ["O", 0.1594, 0.7109, 0.2579], ["Y", 0.8689, 0.2223, 0.9105], ["O", 0.9928, 0.8656, 0.1054], ["Ga", 0.6469, 0.3387, 0.2683], ["O", 0.3922, 0.1594, 0.9592], ["O", 0.0383, 0.7913, 0.8622], ["O", 0.6638, 0.0737, 0.5604], ["Ga", 0.3062, 0.2567, 0.5804], ["Ga", 0.1503, 0.3448, 0.0279], ["Ga", 0.6625, 0.0584, 0.3902], ["N", 0.1115, 0.8277, 0.6262], ["N", 0.6989, 0.7192, 0.6698], ["O", 0.8217, 0.9854, 0.01], ["Y", 0.8156, 0.2089, 0.6336], ["O", 0.3659, 0.1652, 0.4588], ["N", 0.0003, 0.416, 0.0453], ["N", 0.1977, 0.3439, 0.8672], ["O", 0.364, 0.2786, 0.2442], ["Y", 0.0163, 0.0557, 0.0722]]}, "run_times": ["r²SCAN and HSE06 on the channel's crystal in our DFT code (8 atoms): 279 s on 16 vCPUs (AMD EPYC).", "melt, quench and vibrations of the glass with PET-MAD, 6 runs (115 atoms): 2,278 to 2,410 s each on 4 vCPUs (AMD EPYC).", "r²SCAN relaxation of the glass in our DFT code, 6 runs (115 atoms): 124 to 442 s each on 16 vCPUs (AMD EPYC, Intel Xeon).", "levels of the glass in our DFT code, once with HSE06 and twice with dielectric-dependent PBE0, 6 runs (115 atoms): 286 to 561 s each on 16 vCPUs (AMD EPYC, Intel Xeon).", "melt and quench of the insulator on the channel with PET-MAD, 10 runs (260 atoms): 672 to 1,534 s each on 16 vCPUs (AMD EPYC, Intel Xeon).", "r²SCAN relaxation of the stack in our DFT code, 10 runs (260 atoms): 292 to 2,366 s each on 16 vCPUs (AMD EPYC, Intel Xeon)."]}